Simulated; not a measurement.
{"formula": "Ti(PO4)F", "space_group": "C2/c", "property": "spin–orbit splittings at the band edges", "method": {"name": "r²SCAN with spin–orbit coupling", "program": "dft", "known_error": "In our tests on 11 semiconductors with no atom heavier than tellurium, r²SCAN's split-off energies were typically 5% under the measured ones (in Carrier and Wei, arXiv:cond-mat/0403409), while its gaps are usually too narrow, and its spin splittings have had only one test against measurement (Sakano et al., arXiv:1205.3005)."}, "notes": ["The bands, and so the gap, were made self-consistent with spin–orbit coupling, with no atom moved.", "The crystal has an inversion, which with time reversal keeps every level twofold, so no band's spins are split.", "Coordinates of k are in the reciprocal axes of the conventional cell.", "The remaining notes are on the crystal's structure and ground state.", "In a wide-gap oxide of Ti, V, Nb, Ta, Mo or W, the gap in r²SCAN is typically 0 to 15% below the measured edge of absorption, by our tests."], "structure": {"cell": {"a": 7.334, "b": 7.123, "c": 7.317, "beta": 118.73}, "sites": [["Ti", "4c", 0.25, 0.25, 0], ["P", "4e", 0, 0.1286, 0.25], ["O", "8f", 0.1034, 0.2538, 0.1567], ["O", "8f", 0.1644, -0.0027, 0.9199], ["F", "4e", 0, 0.6685, 0.25]], "relaxed_in": "r²SCAN", "starting_structure": "a calculated one from the Materials Project"}, "values": {"r²SCAN_gap_without_the_coupling_eV": 3.02, "r²SCAN_gap_with_the_coupling_eV": 3.02, "valence_top_at": "Γ", "conduction_bottom_at": "zone-boundary point k = (0.5, 0.5, −0.5)", "valence_spin_splitting_meV": 0, "valence_spin_splitting_coefficient_α_eV_Å": 0, "conduction_spin_splitting_meV": 0, "conduction_spin_splitting_coefficient_α_eV_Å": 0}, "ground_state": {"method": "r²SCAN", "program": "dft", "energy_above_hull_meV_per_atom": 0, "magnetic_order": "none"}, "notes_on_the_results": {"notes": ["Without the coupling, neither edge is a threefold level that lies clear of the other bands, so no split-off energy is given."]}, "run_times": {"this_property": ["r²SCAN+SOC single point with band energies (14 atoms, 60 k-points, with a search for the band edges over many further k-points): 10 s on 16 vCPUs (AMD EPYC)."]}}